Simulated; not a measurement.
{"formula": "CaAu4Al", "space_group": "Cmcm", "property": "electric field gradients and quadrupole couplings", "method": {"name": "r²SCAN", "program": "dft", "known_error": "These runs use's own PAW data, which differ from the ground state's."}, "notes": ["The gradients are for atoms at rest. Vzz is the tensor's principal value of largest size. A coupling is the size of eQVzz/h, for the isotope's tabulated quadrupole moment Q (Stone, IAEA, INDC(NDS)-0833, 2021). A site's number counts its element's sites in the structure's order.", "Spin–orbit coupling is left out, which can move the gradients at and beside Au. In our tests it moved some heavy elements' by next to nothing, and Bi's in Bi₂Se₃ by over half."], "caution": "Some of these results are doubtful; see the notes after them.", "values": {"sites": {"Ca": {"Vzz_1e21_V_per_m2": -1.21, "asymmetry": 0.75, "isotope": "43Ca", "quadrupole_coupling_size_MHz": 1.2, "highest_NQR_line_MHz": 0.241}, "Au1": {"Vzz_1e21_V_per_m2": 14.8, "asymmetry": 0.56, "Vzz_axis": "at 62° to its shortest bond (to Au)", "isotope": "197Au", "quadrupole_coupling_size_MHz": 195, "highest_NQR_line_MHz": 103}, "Au2": {"Vzz_1e21_V_per_m2": -4.55, "asymmetry": 0.48, "Vzz_axis": "along a", "isotope": "197Au", "quadrupole_coupling_size_MHz": 60.1, "highest_NQR_line_MHz": 31.2}, "Au3": {"Vzz_1e21_V_per_m2": -10.1, "asymmetry": 0.6, "Vzz_axis": "at 25° to its shortest bond (to Al)", "isotope": "197Au", "quadrupole_coupling_size_MHz": 134, "highest_NQR_line_MHz": 70.7}, "Al": {"Vzz_1e21_V_per_m2": 1.88, "asymmetry": 0.94, "isotope": "27Al", "quadrupole_coupling_size_MHz": 6.66, "highest_NQR_line_MHz": 1.78}}}, "structure": {"cell": {"a": 4.231, "b": 16.697, "c": 6.606}, "sites": [["Ca", "4c", 0, 0.3926, 0.25], ["Au", "4a", 0, 0, 0], ["Au", "4c", 0, 0.5732, 0.25], ["Au", "8f", 0, 0.1729, 0.0385], ["Al", "4c", 0, 0.7301, 0.25]], "relaxed_in": "r²SCAN", "starting_structure": "a calculated one from the Alexandria database"}, "ground_state": {"method": "r²SCAN", "program": "dft", "energy_above_hull_meV_per_atom": 80, "magnetic_order": "none"}, "notes_on_the_results": {"notes": ["At Au3, a coarser mesh of k-points changes the gradient by 6%.", "By Löwdin's projections in the DFT code, Au1's d orbitals hold 9.74 electrons, and dxy + dx²−y² − (dxz + dyz)/2 − dz² is −0.01, with z along the axis of Vzz; Au2's d orbitals hold 9.72 electrons, and dxy + dx²−y² − (dxz + dyz)/2 − dz² is −0.02, with z along the axis of Vzz; Au3's d orbitals hold 9.66 electrons, and dxy + dx²−y² − (dxz + dyz)/2 − dz² is +0.03, with z along the axis of Vzz. These counts move charge from anions to cations, so they compare only between sites with like neighbours, and to about 0.03 electron. A positive imbalance makes Vzz more positive, but uneven p orbitals, which aren't counted, often outweigh it.", "The gradient at Au1, Au2 and Au3 is less sure than the known error says. Those of linear gold(I) were 11 to 38% too small, and those of square-planar gold(III) up to 1.9 mm/s off, most of all where the measured one is near zero.", "At Ca and Al, a coarser mesh of k-points may change the gradient by up to a quarter, or by 0.04 × 10²¹ V/m² where it is small.", "Where the asymmetry is near 1, Vzz's sign and axis say little."]}, "run_times": {"this_property": ["r²SCAN single point with electric field gradients (12 atoms, 864 k-points): 2.3 min on 4 vCPUs (Intel Xeon).", "r²SCAN single point with electric field gradients on a coarser k-mesh as a check (12 atoms, 360 k-points): 44 s on 4 vCPUs (Intel Xeon).", "r²SCAN single point (12 atoms, 360 k-points): 72 s on 4 vCPUs (Intel Xeon).", "Together these used 17 vCPU-minutes."]}}